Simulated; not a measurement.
{"formula": "Sc2MnGeSi", "space_group": "C2/m", "property": "magnetocrystalline anisotropy and orbital moments", "method": {"name": "r²SCAN with spin–orbit coupling, in the projected form, by second variation, summed by tetrahedra", "program": "dft", "known_error": "On 20 ferromagnetic metals in our tests, given their measured structures and orders, it had the measured easy direction for 16 and the anisotropy constant within a factor of two for 10, but another order can reverse its sign. r²SCAN has no unique form for spins that can tilt. On 60 random magnets with small cells, in the DFT code but with smearing, older PAW data and coarser k-meshes, the spin–orbit part in its multicollinear form, which we trust less, differed from the projected form's by a median of 21%, and had the other sign for 6. In the projected form, second variation came within 10% of self-consistent runs for 56 of the 58 of those that had both."}, "notes": ["These values belong to the calculated collinear order, which may well not be the real one, and another order would have others.", "In the calculated order, spins are opposed in all of the Mn–Mn pairs at 3.05 Å and in none at 4.02 Å. The real crystal's pattern can be another.", "The anisotropy is for 0 K, and includes the dipolar energy. We haven't tested the orbital moments against measurements.", "An element's sites are numbered as they come in the structure.", "The remaining notes are on the crystal's structure and ground state.", "r²SCAN can give a metal moments that are too large, or that the real one lacks, and can choose the wrong order."], "structure": {"cell": {"a": 10.276, "b": 4.02, "c": 9.605, "beta": 117.9}, "sites": [["Sc", "4i", 0.0069, 0, 0.1747], ["Sc", "4i", 0.1846, 0, 0.6109], ["Mn", "4i", 0.2746, 0, 0.1295], ["Ge", "4i", 0.4764, 0, 0.6183], ["Si", "4i", 0.3662, 0, 0.934]], "relaxed_in": "r²SCAN", "starting_structure": "a calculated one from the Open Quantum Materials Database"}, "values": {"anisotropy_constant_MJ_per_m3": 0.085, "anisotropy_energy_meV_per_magnetic_atom": 0.046, "easy_axis": "b", "hard_axis": "[4 0 −3]", "direction_is_clear_of_the_k_point_error": true, "orbital_moments_μB": {"spins along b": {"Sc2": -0.004, "Mn": 0.013}, "spins along [0.83 0 1]": {"Sc2": -0.003, "Mn": 0.01}}}, "ground_state": {"method": "r²SCAN", "program": "dft", "energy_above_hull_meV_per_atom": 0, "magnetic_order": "antiferromagnetic"}, "notes_on_the_results": {"notes": ["Spin–orbit coupling is added to the collinear state by second variation. In r²SCAN the spin moments within atomic spheres are Sc1 ±0.06, Sc2 ±0.19, Mn ±3.14 μB.", "The easiest direction is b. Spins along [0.83 0 1] cost 0.046 meV per magnetic atom more, and along [4 0 −3], the hardest, 0.083. The barrier between the first two is K = 0.085 MJ/m³, to within about 0.030 from the k-points and how they are summed.", "In meV per magnetic atom, the energy along [0.83 0 1] less that along b is made of +0.0281 from spin–orbit coupling in second variation with smearing, +0.0016 from removing the smearing and +0.0166 from the dipolar fields between the atoms (without a sample's shape). Half the change in each element's spin–orbit energy is Sc −0.0041, Mn +0.0348, Ge −0.0053, Si +0.0025. That splits what two elements cause together equally between them, and would add up to the first part if second order were exact.", "Orbital moments are means over a site's atoms, projected on orthogonalised (Löwdin) atomic orbitals, in second variation, and positive where parallel to the atom's spin.", "The dipolar part is summed over the spin density of the run without spin–orbit coupling. It leaves out each atom's field on itself, taking an atom to be all the points that lie nearest to it. With touching spheres as the atoms, it would be +0.0170 meV per magnetic atom, in place of +0.0166.", "In its projected form, r²SCAN sees the spin density only along the direction that is being tested, so a tilt of the spins away from that direction has no exchange field.", "The finest k-mesh has 1,920 points. The directions' energies are summed on it by tetrahedra, which have no smearing but converge more slowly with the k-mesh. The density, the spin and orbital moments and the elements' shares have a Gaussian smearing of 0.1 eV. The PAW data and the cutoff, of 528 eV, are the defaults of the DFT code."]}, "run_times": {"this_property": ["r²SCAN single point (10 atoms, 240 k-points, spin-polarised): 2.2 min on 4 vCPUs (Intel Xeon).", "NumPy and SciPy, dipolar sum over the spin density: 12 s on 4 vCPUs (Intel Xeon).", "r²SCAN single point with force-theorem magnetic anisotropy, continued from the converged state (10 atoms, 240 k-points, 1,920-point k-mesh for the non-self-consistent bands, spin-polarised): 22 min on 4 vCPUs (Intel Xeon).", "Together these used 98 vCPU-minutes."]}}